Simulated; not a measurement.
{"step": "cyclo[C(CH2CH3)CH2CH2CH2CH2CH]* → cyclo[C(CH2CH3)CH2CH2CH2CHCH]* + H*", "face": "Ru(10-11)", "about": "Part of a network of reactions for the thermal atomic layer deposition of Ru on itself. The slab was cut from the crystal at rev-vdW-DF2's lattice (a = 2.711, c = 4.276 Å), and is 6.5 Å thick, with its lowest 50% of atoms held. In rev-vdW-DF2 its surface energy is 10% above that of the lowest face that was tried, (0001). In rev-vdW-DF2's tests of this slab with Cl, CO and an adatom, a finer k-mesh than the energies' moved an energy of adsorption by up to 0.02 eV (1.0%), a wider cell (where the site was the same) by 0.008 eV (0.4%), and more held layers by 0.09 eV (4.8%), where the percentages are of those energies' mean size.", "method": "Plane-wave PAW DFT in our DFT code. rev-vdW-DF2 made the structures and vibrations, from starts that learned potentials proposed, and r²SCAN+rVV10, optB88-vdW and RPBE are single points on those structures. optB88-vdW is close kin to rev-vdW-DF2, so their agreement shows little, and RPBE has no dispersion, so it binds large fragments too weakly. A star marks what is adsorbed. Each fragment is alone in its cell on a clean face, where a film that grows is crowded and rough. Energies are electronic, with no zero-point energy unless they say so. The slab is Ru56, with its lowest 28 atoms held, in a cell of 0.93 nm² by 25 Å, with a dipole correction. Its k-mesh is 2×2 shifted for structures and 3×3 for energies, which are extrapolated from a Gaussian smearing of 0.2 eV. Each energy had a search for lower electronic states. rev-vdW-DF2's also tested for a magnet, and the other methods have spin only where it found one. Wavenumbers are with the slab held still, so by the reduced mass the stretch of a bond to one of its atoms is too low, by up to about half where that atom is much the lighter. Reactants and products are each at their lowest found, and apart, from runs that aren't among those timed here. Free molecules and solids were relaxed in rev-vdW-DF2 too, in cells and meshes of their own, and each method has one cutoff for them and the slab. Atoms count as bonded within 1.22 times the sum of their covalent radii plus 0.1 Å, and hollows of different stacking aren't told apart.", "search": "The learned potential PET-MAD began 18 scans and 40 guesses with the bonds half made, and refined the lowest, which it also tried at 24 other places. Another learned potential climbed from 32 copies of the lowest tops. DFT tried 4 of the lowest paths, and a lower one may exist. Moves between sites and conformers are taken to be faster than the step. One calculator jumped between all these structures, which is the likely cause of any warning on its trajectory's energy.", "known_errors": ["Against 15 barriers of small molecules on Ru, Rh, Ir and NiAl, derived from measurements (three are those of functionals that match molecular beams, one of them RPBE), the mean absolute error was 0.41 eV (46% of the mean size) in rev-vdW-DF2, 0.50 (55%) in r²SCAN+rVV10, 0.35 (39%) in optB88-vdW and 0.16 (18%) in RPBE. On average rev-vdW-DF2 put the 7 from the gas 0.56 eV (77%) too low, the 5 splittings on the surface 0.29 eV (31%) too low and the 3 recombinations 0.28 eV (22%) too high. In rev-vdW-DF2, 29 differences between them of over 0.2 eV (0.87 on average) were 58% off, and 86% had the right sign. So rev-vdW-DF2 missed our pass mark (0.2 eV and 25%, with differences under 50% off and 85% right in sign). RPBE met it. Trends between faces are barely tested. No measured case had a halogen, a precursor or a large ligand, or was on Mo or a silicide.", "A random 162 steps were searched again on PET-MAD alone, about three times as hard and from another seed. In rev-vdW-DF2 its top was over 0.1 eV lower (about 14% of a typical barrier) in 24, and that much higher in 11. Only 10 of the lower ones were converged saddles that lead to the products, and those were at most 0.5 eV lower.", "As a test of the program alone, VASP made r²SCAN+rVV10 single points on the same structures for 1099 steps of smaller fragments without spin. Its barriers differed from our DFT code's by a mean 0.004 eV (0.6% of their mean size), and by at most 0.03."], "outcome": "The top is a saddle that was converged on DFT's forces, with a negative curvature along its mode. DFT relaxations from its two sides gave the structures before and after it. Those could stop at 0.05 eV/Å, so either may be a shelf and no true minimum.", "top_above_the_reactants_eV": {"rev-vdW-DF2": 0.11, "r²SCAN+rVV10": 0.12, "optB88-vdW": 0.11, "RPBE": 0.25, "range": "0.14 eV, 95% of their mean size (0.01 eV without RPBE)"}, "top_above_the_free_molecule_eV": {"rev-vdW-DF2": -1.52, "r²SCAN+rVV10": -1.88, "optB88-vdW": -1.43, "RPBE": 0.5, "range": "2.38 eV, 179% of their mean size (0.45 eV without RPBE)", "signs": "differ, but only by RPBE's"}, "reaction_energy_eV": {"rev-vdW-DF2": -0.71, "r²SCAN+rVV10": -0.8, "optB88-vdW": -0.58, "RPBE": -0.52, "range": "0.28 eV, 43% of their mean size (0.22 eV without RPBE)", "signs": "agree"}, "rates": {"about": "By transition-state theory, at kT/h over the highest in free energy of the top and the two sides, with no tunnelling, diffusion or count of equivalent paths. Where two fragments meet, a constant is per site, and is to be multiplied by both coverages. The adsorbate's atoms vibrate harmonically on a rigid slab, with imaginary modes and those under 50 cm⁻¹ raised to that, which understates the entropy of what is loosely bound.", "°C": [200, 300, 400], "forward": {"rev-vdW-DF2_zero_point_change_to_the_top_eV": -0.12, "rev-vdW-DF2_prefactor_over_the_top_at_300_°C_per_s": "3.5e+12", "log10_rate_constant_per_s": {"rev-vdW-DF2": [12.5, 12.6, 12.6], "r²SCAN+rVV10": [12.4, 12.5, 12.6], "optB88-vdW": [12.6, 12.6, 12.7], "RPBE": [11.0, 11.4, 11.6], "range": [1.6, 1.2, 1.1], "range_without_RPBE": [0.2, 0.1, 0.1]}}, "backward": {"rev-vdW-DF2_zero_point_change_to_the_top_eV": 0.05, "rev-vdW-DF2_prefactor_over_the_top_at_300_°C_per_s": "1.3e+13", "log10_rate_constant_per_s": {"rev-vdW-DF2": [3.8, 5.5, 6.6], "r²SCAN+rVV10": [2.7, 4.6, 5.9], "optB88-vdW": [5.2, 6.6, 7.6], "RPBE": [4.3, 5.9, 7.0], "range": [2.5, 2.0, 1.7], "range_without_RPBE": [2.5, 2.0, 1.7]}}, "from_the_gas": {"about": "Of an ideal gas that is trapped at every collision, and then either leaves or takes this step, on 15 sites a nm².", "collisions_per_site_and_s_at_10_Pa": [7700.0, 7000.0, 6400.0], "log10_chance_per_collision": {"rev-vdW-DF2": [0.0, 0.0, 0.0], "r²SCAN+rVV10": [0.0, 0.0, 0.0], "optB88-vdW": [0.0, 0.0, 0.0], "RPBE": [-9.2, -8.5, -8.0], "range": [9.2, 8.5, 8.0], "range_without_RPBE": [0.0, 0.0, 0.0]}}}, "in_rev-vdW-DF2": {"apart": {"cyclo[C(CH2CH3)CH2CH2CH2CH2CH]*": "H to 1 Ru (×3); C to 1 Ru (×2); C to 2 Ru", "cyclo[C(CH2CH3)CH2CH2CH2CHCH]*": "C to 1 Ru (×2); C to 2 Ru (×2); H to 1 Ru (×2)", "H*": "H to 3 Ru"}, "along_the_path": {"before": {"eV_against_the_top_on_the_structures_mesh": -0.06, "parting_C11–H13_Å": 1.19, "bonded": "C to 1 Ru (×2); C to 2 Ru; H to 1 Ru"}, "top": {"eV_against_the_top_on_the_structures_mesh": 0.0, "parting_C11–H13_Å": 1.41, "bonded": "C to 1 Ru (×2); C to 2 Ru; H to 1 Ru"}, "after": {"eV_against_the_top_on_the_structures_mesh": -0.6, "parting_C11–H13_Å": 2.39, "bonded": "C to 1 Ru (×3); H to 3 Ru"}}, "at_the_top": {"bonds_to_the_slab_Å": {"C8–Ru(s)": [2.17], "C9–Ru(s)": [2.35, 2.49], "C11–Ru(s)": [2.29], "H13–Ru(s)": [1.72]}, "own_bonds_Å": {"C1–C5": 1.52, "C5–C8": 1.53, "C8–C9": 1.47, "C9–C11": 1.47, "C11–C14": 1.53, "C14–C17": 1.52, "C8–C20": 1.53, "C17–C20": 1.52}, "bader_charge_e": -0.25, "bader_charges_e": {"C1": 0.01, "C5": 0.05, "C8": -0.11, "C9": -0.15, "C11": -0.1, "C14": 0.05, "C17": 0.04, "C20": 0.04}, "work_function_eV": {"clean": 5.2, "with_it": 3.91}, "d_band_centre_of_the_bonded_atoms_when_clean_eV": -1.37, "largest_move_of_a_slab_atom_Å": 0.14, "wavenumbers_cm-1": "722i 57 71 83 103 147 173 202 229 282 323 338 365 416 463 474 491 594 655 712 734 819 841 871 899 918 957 988 1014 1040 1040 1074 1095 1107 1124 1153 1214 1227 1247 1252 1299 1302 1316 1329 1333 1353 1376 1387 1402 1409 1421 1432 1734 2571 2658 2843 2849 2895 2903 2907 2945 2959 2963 2990 3010 3022", "structure_Å": "C1 0.00 0.00 2.97; H2 0.66 0.56 3.65; H3 0.18 0.49 1.98; H4 -1.04 0.18 3.27; C5 0.37 -1.47 2.94; H6 1.36 -1.59 2.46; H7 0.48 -1.83 3.98; C8 -0.64 -2.41 2.26; C9 -0.09 -3.76 2.05; H10 1.00 -3.82 2.13; C11 -0.80 -5.00 2.40; H12 -0.13 -5.74 2.84; H13 -1.30 -5.88 1.41; C14 -2.11 -4.84 3.18; H15 -2.74 -5.73 3.05; H16 -1.84 -4.78 4.25; C17 -2.86 -3.58 2.78; H18 -3.79 -3.48 3.37; H19 -3.25 -3.70 1.73; C20 -2.01 -2.33 2.92; H21 -2.57 -1.45 2.53; H22 -1.86 -2.14 4.00; Ru(s) -0.55 -2.28 0.11; Ru(s) -0.55 -5.02 0.12"}}, "notes": ["In RPBE the reactant lies above the free molecule at this structure, so that method's rates here mean little.", "No barrier was sought between the gas and its adsorbed state."], "run_times": ["a search for a fragment's poses with the learned potential PET-MAD (78 atoms): 476 s on 16 vCPUs (AMD EPYC).", "a search for a step's saddles with the learned potential PET-MAD (78 atoms): 397 s on 16 vCPUs (AMD EPYC).", "rev-vdW-DF2 search for a saddle and its ends in our DFT code, with the learned potential PET-MAD choosing the steps, 2 runs (78 atoms): 357 to 1,374 s each on 16 vCPUs (AMD EPYC, Intel Xeon).", "rev-vdW-DF2 relaxation of a slab in our DFT code (56 atoms): 27 s on 16 vCPUs (AMD EPYC).", "rev-vdW-DF2 single point on a slab in our DFT code, with a search for lower electronic states, 3 runs (56 to 78 atoms): 19 to 590 s each on 16 vCPUs (AMD EPYC, Intel Xeon).", "r²SCAN+rVV10 single point on a slab in our DFT code, with a search for lower electronic states, 2 runs (56 to 78 atoms): 107 to 500 s each on 16 vCPUs (AMD EPYC, Intel Xeon).", "optB88-vdW single point on a slab in our DFT code, with a search for lower electronic states, 2 runs (56 to 78 atoms): 67 to 68 s each on 16 vCPUs (Intel Xeon).", "RPBE single point on a slab in our DFT code, with a search for lower electronic states, 2 runs (56 to 78 atoms): 29 to 78 s each on 16 vCPUs (AMD EPYC, Intel Xeon).", "searches for saddles and their ends with a learned potential, and not DFT (78 atoms): 15 s on one shared H100.", "rev-vdW-DF2 force constants of an adsorbate by finite differences in our DFT code, 4 runs (78 atoms): 461 to 3,434 s each on 16 vCPUs (AMD EPYC, Intel Xeon)."]}